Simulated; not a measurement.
{"formula": "SrCaAu", "space_group": "I4mm", "property": "orbital make-up of the electronic states", "method": {"name": "r²SCAN, with Löwdin's projections of the states", "program": "our DFT code", "known_error": "In our tests on 61 crystals, our DFT code and VASP agreed within 0.05 eV on a centre and 1 point on a share nine times in ten, but another choice of orbitals often changes a share by 10 to 60% of itself, and typically moves a centre by 0.1 eV, or by 0.3 for an early metal's d and 0.7 for a metal's p."}, "notes": ["Our DFT code projects the states on free atoms' orbitals, made orthogonal by Löwdin's method, and our own script averages over energy, so counts and shares are approximate.", "A shell's centre is the mean energy of the middle 80% of its filled states, over all its element's atoms, and its marks are the means around their 10% and 90% points. Its count includes its share of the bonds, so a formally empty shell has one too.", "Energies are from the Fermi level, and states are counted down to −12 eV. A shell may have gaps between its marks, so its centre is a mean and needn't be a level. Weight in a distant band can pull a mark far out, and the centre too.", "Densities of states are of both spins, and are converged to about 5%, except beside narrow peaks and in dips. Those at the Fermi level are averaged over about 0.1 eV, so beside a steep edge they take in its tail.", "The rest of the states lies in shells that aren't named, such as most elements' outer s, or in no orbital, as between the atoms. Most metals' empty p shells aren't projected on, so their neighbours' counts and shares take in part of that weight.", "The empty d shells of Sr and Ca are projected on for the shares, and not for the counts.", "The d shells of Sr and Ca are wide enough to take in part of the neighbours' states, so their weight at the Fermi level can be too high.", "These states are calculated without spin–orbit coupling, which would split Au 5d."], "structure": {"cell": {"a": 3.774, "c": 13.693}, "sites": [["Sr", "2a", 0, 0, 0], ["Ca", "2a", 0, 0, 0.258], ["Au", "2a", 0, 0, 0.64]], "relaxed_in": "r²SCAN", "starting_structure": "a calculated one from the Alexandria database"}, "values": {"filled_shells": {"Au 5d": {"electrons_per_atom": 9.9, "centre_eV": -4.67, "lower_mark_eV": -5.0, "upper_mark_eV": -4.3}}, "states_at_the_fermi_level_per_eV_per_atom": 0.73, "mean_states_per_eV_per_atom_in_ranges_from_the_fermi_level": {"−1.5 to 0 eV": 0.53, "−0.3 to 0 eV": 0.82, "0 to 0.3 eV": 0.8, "0 to 1.5 eV": 0.76}, "shares_at_the_fermi_level_percent": {"Sr 4d": 35, "Ca 3d": 28, "Au 5d": 2, "the rest": 34}, "states_at_the_fermi_level_per_eV_per_atom_of_its_element": {"Sr 4d": 0.78, "Ca 3d": 0.63, "Au 5d": 0.047}}, "ground_state": {"method": "r²SCAN", "program": "our DFT code", "energy_above_hull_meV_per_atom": 67, "magnetic_order": "none"}, "notes_on_the_results": {"notes": ["Within 1.5 eV of the Fermi level the density of states, per eV and atom and averaged over about 0.1 eV, is highest (1.42) at the upper end of that range. Within 1.5 eV of the Fermi level it is lowest (0.34) at −0.80 eV.", "The remaining notes are on the crystal's structure and ground state.", "The crystal lies 67 meV per atom above another structure of this formula, one from Alexandria in space group Pbca."]}, "run_times": {"this_property": ["Our DFT code, r²SCAN single point with density of states, 2 runs (3 atoms, 10×10×10 k-mesh, 18×18×18 k-mesh for the density of states): 74 to 75 s each on 4 vCPUs (Intel Xeon).", "Of these, the runs added for the analysis of the shells (methods run: r²SCAN) used 4.9 vCPU-minutes.", "Of these, the runs added for the analysis of the Fermi level (methods run: r²SCAN) used 5.0 vCPU-minutes.", "A calculation may also rest on runs that weren't added for it."]}}